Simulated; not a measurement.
{"formula": "Y3RuN", "space_group": "Cmcm", "property": "orbital make-up of the electronic states", "method": {"name": "r²SCAN, with Löwdin's projections of the states", "program": "our DFT code", "known_error": "In our tests on 61 crystals, our DFT code and VASP agreed within 0.05 eV on a centre and 1 point on a share nine times in ten, but another choice of orbitals often changes a share by 10 to 60% of itself, and typically moves a centre by 0.1 eV, or by 0.3 for an early metal's d and 0.7 for a metal's p."}, "notes": ["Our DFT code projects the states on free atoms' orbitals, made orthogonal by Löwdin's method, and our own script averages over energy, so counts and shares are approximate.", "A shell's centre is the mean energy of the middle 80% of its filled states, over all its element's atoms, and its marks are the means around their 10% and 90% points. Its count includes its share of the bonds, so a formally empty shell has one too.", "What a shell has below the lowest energy that is counted, as in the 2s bands of N, O and F, is left out, so its count can be short.", "Energies are from the Fermi level, and states are counted down to −12 eV. A shell may have gaps between its marks, so its centre is a mean and needn't be a level. Weight in a distant band can pull a mark far out, and the centre too.", "Densities of states are of both spins, and are converged to about 5%, except beside narrow peaks and in dips. Those at the Fermi level are averaged over about 0.1 eV, so beside a steep edge they take in its tail.", "The rest of the states lies in shells that aren't named, such as most elements' outer s, or in no orbital, as between the atoms. Most metals' empty p shells aren't projected on, so their neighbours' counts and shares take in part of that weight.", "The d shell of Y is wide enough to take in part of the neighbours' states, so its weight in the filled states and at the Fermi level can be too high."], "caution": "The crystal's structure or ground state is in some doubt; see the notes after the results.", "values": {"filled_shells": {"Y 4d": {"electrons_per_atom": 1.8, "centre_eV": -2.15, "lower_mark_eV": -3.9, "upper_mark_eV": -0.4}, "Ru 4d": {"electrons_per_atom": 7.6, "centre_eV": -1.78, "lower_mark_eV": -2.4, "upper_mark_eV": -1.1}, "N 2p": {"electrons_per_atom": 4.2, "centre_eV": -3.34, "lower_mark_eV": -4.2, "upper_mark_eV": -1.9}}, "states_at_the_fermi_level_per_eV_per_atom": 0.41, "mean_states_per_eV_per_atom_in_ranges_from_the_fermi_level": {"−1.5 to 0 eV": 0.6, "−0.3 to 0 eV": 0.39, "0 to 0.3 eV": 0.56, "0 to 1.5 eV": 0.66}, "shares_at_the_fermi_level_percent": {"Y 4d": 60, "Ru 4d": 13, "N 2p": 4, "the rest": 23}, "states_at_the_fermi_level_per_eV_per_atom_of_its_element": {"Y 4d": 0.41, "Ru 4d": 0.26, "N 2p": 0.088}}, "structure": {"cell": {"a": 3.548, "b": 12.484, "c": 9.083}, "sites": [["Y", "4c", 0, 0.0612, 0.25], ["Y", "8f", 0, 0.3683, 0.0545], ["Ru", "4c", 0, 0.7361, 0.25], ["N", "4a", 0, 0, 0]], "relaxed_in": "r²SCAN", "starting_structure": "a calculated one from the Alexandria database"}, "ground_state": {"method": "r²SCAN", "program": "our DFT code", "energy_above_hull_meV_per_atom": 112, "magnetic_order": "ferromagnetic", "kind_of_order_is_decided_in_this_method": false}, "notes_on_the_results": {"notes": ["Within 1.5 eV of the Fermi level the density of states, per eV and atom and averaged over about 0.1 eV, is highest (1.63) at the lower end of that range. Within 1.5 eV of the Fermi level it is lowest (0.39) at −0.20 eV.", "The remaining notes are on the crystal's structure and ground state.", "The magnetic order is undecided, since a rougher run with opposed spins, which are slight within the atomic spheres, ended near or below parallel spins and wasn't followed up. DFT often gives a metal weak moments that the real one lacks, so this one's may not be real."]}, "run_times": {"this_property": ["Our DFT code, r²SCAN single point with density of states (10 atoms, 400 k-points, 2,888-point k-mesh for the density of states, spin-polarised): 2.4 min on 16 vCPUs (Intel Xeon)."]}}